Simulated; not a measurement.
{"formula": "Hf3O3N2", "space_group": "Cmc2_1", "property": "Bader charges", "method": {"name": "r²SCAN, with Bader's analysis of the density", "program": "our DFT code", "known_error": "In our tests on over 100 crystals, our DFT code's and VASP's mean charges of an element differed by 0.01 e in the median, and by about 0.3 e at most, in perchlorates, where our DFT code's match a calculation with all the electrons."}, "notes": ["Sites are numbered by element in the order of the structure's list, and are given only where an element's atoms differ by 0.05 e or more.", "A Bader charge is not an oxidation state: in a salt it's usually smaller, and in an alloy it also counts how the atoms share the space.", "Our own script averages the atoms' charges, and gives any maximum of the density on a bond between two like atoms of a non-metal or metalloid to those atoms.", "The values leave out spin–orbit coupling.", "The remaining notes are on the crystal's structure and ground state.", "The gap in r²SCAN is typically 20 to 30% too narrow, by our tests."], "structure": {"cell": {"a": 3.939, "b": 10.621, "c": 10.708}, "sites": [["Hf", "4a", 0, 0.1362, 0], ["Hf", "4a", 0, 0.1363, 0.3851], ["Hf", "4a", 0, 0.1847, 0.6949], ["O", "4a", 0, 0.0438, 0.5631], ["O", "4a", 0, 0.2455, 0.2066], ["O", "4a", 0, 0.309, 0.8646], ["N", "4a", 0, 0.0475, 0.8316], ["N", "4a", 0, 0.294, 0.5213]], "relaxed_in": "r²SCAN", "starting_structure": "a calculated one from the Alexandria database"}, "values": {"mean_charges_e": {"Hf": 2.58, "O": -1.4, "N": -1.77}, "charges_of_unlike_sites_e": {"Hf1": 2.5, "Hf2": 2.6, "Hf3": 2.63, "N1": -1.72, "N2": -1.82}, "mean_basin_volumes_Å3": {"Hf": 10.9, "O": 14.8, "N": 17.4}}, "ground_state": {"method": "r²SCAN", "program": "our DFT code", "energy_above_hull_meV_per_atom": 89, "magnetic_order": "none"}, "notes_on_the_results": {"notes": ["The remaining notes are on the crystal's structure and ground state.", "The crystal lies 89 meV per atom above another structure of this formula, one from our own calculations in space group Cmc2_1 too but with its atoms arranged differently."]}, "run_times": {"this_property": ["Our DFT code, r²SCAN single point with Bader charges (16 atoms, 180 k-points): 43 s on 4 vCPUs (AMD EPYC)."]}}